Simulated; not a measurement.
{"formula": "BiCrO3", "space_group": "R-3c", "property": "band gap", "method": {"name": "HSE06, without phonons or spin–orbit coupling, but for the values that name the coupling", "program": "dft", "known_error": "In our tests on 44 magnetic insulators of 3d metals, HSE06 missed the measured gap, mostly an edge of absorption, by 0.7 eV on average, and was usually too wide."}, "notes": ["Excitations within a partly filled d shell can absorb light far below this gap.", "That is with the moments along c, and is only an estimate, since a magnet's band edges may be other states in the two methods.", "Coordinates of k are in the reciprocal axes of the conventional cell.", "The remaining notes are on the crystal's structure and ground state.", "r²SCAN+U can choose the wrong magnetic order, or give one to a crystal that really has none."], "caution": "The crystal's structure or ground state is in some doubt; see the notes after the results.", "values": {"band_gap_eV": 2.65, "gap_type": "direct", "valence_top_at": "zone-boundary point k = (0, 0, 1.5)", "conduction_bottom_at": "zone-boundary point k = (0, 0, 1.5)", "least_direct_gap_eV": 2.65, "band_gap_with_spin_orbit_eV": 2.32, "sizes_of_the_largest_moments_within_atomic_spheres_μB": {"Cr": 2.42}}, "measured": ["Measured on BiCrO3 (monoclinic distorted perovskite, C2/c): band gap 1.4 eV (powder, soft X-ray emission and absorption).", "Measured on BiCrO3 (C2/c): band gap 2.7 eV (approximate value).", "Measured on CrBiO3 (C2/c): ordered moment 2.55 μB (for Cr, by neutron diffraction)."], "structure": {"cell": {"a": 5.532, "c": 13.107}, "sites": [["Bi", "6a", 0, 0, 0.25], ["Cr", "6b", 0, 0, 0], ["O", "18e", 0.422, 0, 0.25]], "relaxed_in": "r²SCAN+U (U = 1 eV on Cr)", "starting_structure": "a calculated one from the Open Quantum Materials Database"}, "ground_state": {"method": "r²SCAN+U", "program": "dft", "energy_above_hull_meV_per_atom": 48, "band_gap_eV": 1.93, "band_gap_with_spin_orbit_eV": 1.61, "magnetic_order": "antiferromagnetic"}, "notes_on_the_results": {"notes": ["The gap with spin–orbit coupling is HSE06's, less the 0.33 eV that the coupling takes from the gap in r²SCAN+U on this structure.", "The remaining notes are on the crystal's structure and ground state.", "Another structure of this formula, one from the Materials Project in space group Pnma, lies 28 meV per atom below the crystal.", "Another structure of this formula, a measured one (COD 4004038) in space group C2/c, lies 28 meV per atom below the crystal."]}, "run_times": {"this_property": ["HSE06 single point with band energies (10 atoms, 4×4×4 k-mesh, bands at 1 k-point, spin-polarised): 14 s on 16 vCPUs (Intel Xeon)."]}}